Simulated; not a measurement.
{"formula": "FeOCl", "space_group": "Pmmn", "property": "the gap and the moments in a hybrid functional", "method": {"name": "a hybrid functional, starting from the crystal as relaxed in r²SCAN+U+rVV10 (U = 2.5 eV on Fe)", "program": "dft", "settings": {"hybrid": "PBE0"}, "run_in": "PBE0", "as_run": ["The DFT code calculated the crystal as relaxed in r²SCAN+U+rVV10, with no atom moved and in its magnetic order, in PBE0, which has 25% exact exchange at every range, with the rest of exchange and correlation from PBE."], "in_general": "Bands and any moments are made self-consistent in the hybrid from the ground state's magnetic order, with atoms held and without spin–orbit coupling. The less a crystal screens, the more exact exchange it needs. In our tests against 125 nonmagnetic solids' measured gaps, HSE06 was mostly nearer where PBE0 gave under 5 eV, which averaged 0.5 too wide. PBE0 was nearer above. Beyond 6.5 eV both fell short. The DFT code gives the levels and the moments, and our own scripts find the band edges among them."}, "structure": {"origin_choice": 2, "cell": {"a": 3.297, "b": 3.779, "c": 7.9}, "sites": [["Fe", "2a", 0.25, 0.25, 0.1155], ["O", "2b", 0.25, 0.75, 0.048], ["Cl", "2b", 0.25, 0.75, 0.668]], "relaxed_in": "r²SCAN+U+rVV10 (U = 2.5 eV on Fe)", "starting_structure": "a measured one from the Crystallography Open Database"}, "values": {"band_gap_by_PBE0_in_eV": 3.68}, "notes_on_the_results": {"notes": ["The DFT code calculated the crystal as relaxed in r²SCAN+U+rVV10, with no atom moved and in its magnetic order, in PBE0, which has 25% exact exchange at every range, with the rest of exchange and correlation from PBE.", "Band gap (PBE0): 3.68 eV, indirect. The least direct gap is 3.70 eV. That is in the zone of the magnetic cell, which is twice as large as the crystal's primitive cell and folds its bands. r²SCAN+U+rVV10's own gap is 2.14 eV, and its least direct gap is 2.16 eV.", "Moments in PBE0: Fe 3.94 (3.89 before), O 0.18 (0.18 before), Cl 0.18 (0.18 before) μB, with a net moment of 0.00 μB per formula unit."]}, "run_times": {"this_calculation": ["PBE0 single point with band energies (12 atoms, 32 k-points, bands at 3 k-points, spin-polarised): 4.0 min on 16 vCPUs (AMD EPYC)."]}}